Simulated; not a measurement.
{"formula": "CaYP7O20", "space_group": "C2/c", "property": "spin–orbit splittings at the band edges", "method": {"name": "r²SCAN with spin–orbit coupling", "program": "dft", "known_error": "In our tests on 11 semiconductors with no atom heavier than tellurium, r²SCAN's split-off energies were typically 5% under the measured ones (in Carrier and Wei, arXiv:cond-mat/0403409), while its gaps are usually too narrow, and its spin splittings have had only one test against measurement (Sakano et al., arXiv:1205.3005)."}, "notes": ["The bands, and so the gap, were made self-consistent with spin–orbit coupling, with no atom moved.", "The crystal has an inversion, which with time reversal keeps every level twofold, so no band's spins are split.", "Coordinates of k are in the reciprocal axes of the conventional cell.", "The remaining notes are on the crystal's structure and ground state.", "The gap in r²SCAN is typically 20 to 30% too narrow, by our tests."], "values": {"r²SCAN_gap_without_the_coupling_eV": 6.24, "r²SCAN_gap_with_the_coupling_eV": 6.24, "valence_top_at": "near k = (0.92, 0.42, 0)", "conduction_bottom_at": "Γ", "valence_spin_splitting_meV": 0, "valence_spin_splitting_coefficient_α_eV_Å": 0, "conduction_spin_splitting_meV": 0, "conduction_spin_splitting_coefficient_α_eV_Å": 0}, "structure": {"cell": {"a": 24.846, "b": 6.9, "c": 10.728, "beta": 107.54}, "sites": [["Ca", "4a", 0, 0, 0], ["Y", "4c", 0.25, 0.25, 0], ["P", "4e", 0, 0.6428, 0.25], ["P", "8f", 0.0874, 0.3683, 0.2424], ["P", "8f", 0.1401, 0.121, 0.4617], ["P", "8f", 0.1784, 0.4273, 0.6702], ["O", "8f", 0.0112, 0.2581, 0.6392], ["O", "8f", 0.0521, 0.4922, 0.3123], ["O", "8f", 0.0558, 0.217, 0.156], ["O", "8f", 0.0818, 0.0658, 0.4504], ["O", "8f", 0.1155, 0.4795, 0.6721], ["O", "8f", 0.139, 0.296, 0.3589], ["O", "8f", 0.1691, 0.2242, 0.5994], ["O", "8f", 0.1817, 0.024, 0.9449], ["O", "8f", 0.1957, 0.426, 0.0887], ["O", "8f", 0.2148, 0.3954, 0.8062]], "relaxed_in": "r²SCAN", "starting_structure": "a calculated one from the Materials Project"}, "ground_state": {"method": "r²SCAN", "program": "dft", "energy_above_hull_meV_per_atom": 3, "magnetic_order": "none"}, "notes_on_the_results": {"notes": ["Without the coupling, neither edge is a threefold level that lies clear of the other bands, so no split-off energy is given."]}, "run_times": {"this_property": ["r²SCAN+SOC single point with band energies (58 atoms, 15 k-points, with a search for the band edges over many further k-points): 87 s on 16 vCPUs (AMD EPYC)."]}}